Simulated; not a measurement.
{"property": "hyperfine couplings of a paramagnetic defect, as ESR and ENDOR would see them", "host": "monoclinic ZrO₂", "formula": "ZrO2", "defect": "Al on a site of Zr next to Ga on a site of Zr", "symbol": "Al_Zr–Ga_Zr", "charge": -1, "spin_S": "1/2", "method": "Every coupling is calculated by DFT, and not measured, in the plane-wave PAW program VASP 6.6.1 (a patched build), with the tensors as in Szász, Hornos, Marsman and Gali (Phys. Rev. B 88, 075202). Each is under its method's name: the screened hybrid HSE06; DD-PBE0, an unscreened hybrid with a share of 1/ε∞ = 0.206 of exact exchange (with ε∞ from r²SCAN in our DFT code); the meta-GGA r²SCAN; or the GGA PBEsol. With less exact exchange a trapped carrier tends to spread further. The cell has 144 sites, on r²SCAN's lattice from our DFT code, with the Γ point alone, a cutoff of 405 eV and the PAW files Al_GW, Ga_d_GW, O and Zr_sv_GW. The starting structure and the spin came from an earlier search over sites, shapes and spins, in r²SCAN and HSE06 in our DFT code. HSE06 relaxed it at that spin, aiming at forces under 0.05 eV/Å. Each method was then made self-consistent at that one structure and spin, from HSE06's orbitals. The contact term includes VASP's perturbative term for the core's polarisation at O, which VASP finds with a GGA's potential in every method. It leaves out the frozen core's polarisation at Al, Ga and Zr. The calculation is scalar-relativistic, with no spin–orbit coupling, and so has no g shift and no orbital term. It has no vibrations either. Nuclear spins, moments and abundances are from EasySpin's table, after Stone (IAEA INDC(NDS)-0658 and 0650).", "lab_check": "For nuclei other than transition-metal guests' own, the method passed its check against 73 measured couplings of 45 centres: HSE06's median error in a coupling's size was 7%, with 65 within 30%. DD-PBE0's was 7%, r²SCAN's 10% and PBEsol's 19%. HSE06's median error in 16 measured quadrupole couplings' sizes was 8%, and 58 of 71 centres had the point group of their source's model. Signs weren't checked, and many of the measured values were read from abstracts or from others' tables. Another 8 measured centres have no finished calculation.", "known_error": "In tests in HSE06 on a few centres, the largest coupling of the atom with the most spin changed by up to 7% in a cell twice as large (5 centres, in SiC, AlN, Si₃N₄ and HfO₂), by up to 3% with a higher cutoff and finer grids (9 centres), and by under 1% when relaxed further (10). In the first two of those tests, weaker couplings changed by up to 11% and 6%. All of those were at the Γ point. For five more centres in smaller cells of InGaZnO₄, In₂O₃ and ZnO, three of them at a mean-value point, the higher cutoff and finer grids changed none by over 4%. In narrower gaps the spin reaches further, and the errors are larger: for Se⁺ in Si, in PBEsol, 512 sites on a mesh changed the nearest Si's coupling by about 20%, and a weaker one by over a factor of two. Each PAW file was tested on a few small radicals or free ions, against all-electron X2C in PySCF in the same functional, with the coupling's operator by our own code. Each isotope below has VASP's error in a for the worst test with s-like spin, and for the worst with pure p or d spin, whose a comes from polarisation alone, where there was such a test. Those errors are percentages of the all-electron HSE06 value, and a positive one lies on the side away from zero. With p or d spin, much of r²SCAN's and PBEsol's difference from HSE06 in a is this error in the core's treatment, so b and the atoms' spins compare the functionals more fairly. The field gradients weren't tested in that way. Quadrupole couplings of B, Zn, Ga, Ge and In may be somewhat off. Searching 61 defects again, with three times the random moves, found a lower state at 7 of their 183 stable charges (4%).", "definitions": "Couplings are for H = S·A·I, with the state's whole spin S, and include the sign of the isotope's magnetic moment. The isotropic part a is the contact term. The axial part b is half of the dipolar principal value of largest size, so an axial tensor has a + 2b along its axis and a − b across it. At g = 2, 28.0 MHz splits a line by 1 mT. Vzz is the electric field gradient's principal value of largest size, and η is |Vxx − Vyy|/|Vzz|. In the methods other than HSE06, b and Vzz are from the principal values whose axes lie nearest to HSE06's. An atom's spin is the net spin, in electrons, of all the space that is nearer to it than to any other atom, so a vacancy's is shared among its neighbours. The parts by angular momentum are those within its PAW sphere, which misses much of a diffuse orbital and can take in some of a neighbour's. Places are in Å from the defect's middle. They and the axes are in the Cartesian frame of the primitive cell below. A small v is a vacancy.", "notes": ["In the search this charge was never the lowest, at any Fermi level in the gap, so it would be seen only out of equilibrium, as after light or irradiation.", "The quadrupole coupling of Al may be somewhat too small, through its PAW file.", "A small a of Zr is rough, and wasn't used in finding the point group. The couplings were calculated with VASP's fine grid doubled. "], "structure_in_HSE06": {"in_words": "One Ga lies on a 7-fold site of Zr, with 5 O at 1.91 to 2.40 Å. One Al lies 0.37 Å from a 7-fold site of Zr, with 6 O at 1.88 to 2.04 Å. Those two atoms are 4.00 Å apart.", "atoms_as_element_x_y_z_spin": ["Ga -0.22 1.23 1.56 0.00", "Al 0.22 -1.23 -1.56 -0.01", "O -1.38 -2.21 -1.67 0.00", "O 1.24 0.39 0.66 0.07", "O -1.75 2.20 0.96 0.01", "O -1.31 -0.25 2.11 0.00", "O 0.50 2.58 2.74 0.00", "O -0.79 0.28 -0.90 0.81", "O -0.51 -0.38 -3.16 0.11", "O 1.31 -2.54 -2.54 0.00", "O 0.95 -2.22 -0.03 0.00", "O 1.74 0.01 -2.15 0.00", "O 1.04 0.02 3.21 0.00", "O 1.01 2.92 0.07 0.00"]}, "spin_on_all_atoms_by_element": {"HSE06": {"Al": -0.01, "Ga": 0.0, "O": 1.02, "Zr": -0.01}, "DD-PBE0": {"Al": -0.01, "Ga": 0.0, "O": 1.02, "Zr": -0.01}, "r²SCAN": {"Al": -0.01, "Ga": 0.0, "O": 1.03, "Zr": -0.01}, "PBEsol": {"Al": -0.01, "Ga": 0.0, "O": 1.02, "Zr": -0.01}}, "isotopes": {"⁶⁹Ga": {"I": "3/2", "γ/2π_MHz/T": 10.248, "Q_barn": 0.171, "natural_abundance_percent": 60.108, "tests_on_radicals": {"with s-like spin": {"all_electron_a_in_HSE06_MHz": 1783, "VASP's_error_percent": {"HSE06": -1, "r²SCAN": -3, "PBEsol": 0}}, "with pure p spin": {"all_electron_a_in_HSE06_MHz": -310, "VASP's_error_percent": {"HSE06": 22, "r²SCAN": 31, "PBEsol": 5}}, "VASP's_error_in_b_in_HSE06_percent": -2}}, "²⁷Al": {"I": "5/2", "γ/2π_MHz/T": 11.103, "Q_barn": 0.1466, "natural_abundance_percent": 100.0, "tests_on_radicals": {"with s-like spin": {"all_electron_a_in_HSE06_MHz": 640, "VASP's_error_percent": {"HSE06": -1, "r²SCAN": -5, "PBEsol": 0}}, "with pure p spin": {"all_electron_a_in_HSE06_MHz": -118, "VASP's_error_percent": {"HSE06": 4, "r²SCAN": 11, "PBEsol": -4}}, "VASP's_error_in_b_in_HSE06_percent": 0}}, "¹⁷O": {"I": "5/2", "γ/2π_MHz/T": -5.774, "Q_barn": -0.0256, "natural_abundance_percent": 0.038, "tests_on_radicals": {"with s-like spin": {"all_electron_a_in_HSE06_MHz": -275, "VASP's_error_percent": {"HSE06": 3, "r²SCAN": 15, "PBEsol": 6}}, "with pure p spin": {"all_electron_a_in_HSE06_MHz": -58.8, "VASP's_error_percent": {"HSE06": 5, "r²SCAN": 69, "PBEsol": 19}}, "VASP's_error_in_b_in_HSE06_percent": 2}}, "⁹¹Zr": {"I": "5/2", "γ/2π_MHz/T": -3.975, "Q_barn": -0.176, "natural_abundance_percent": 11.22, "tests_on_radicals": {"with pure d spin": {"all_electron_a_in_HSE06_MHz": 241, "VASP's_error_percent": {"HSE06": 16, "r²SCAN": 58}}, "with s-like spin": {"all_electron_a_in_HSE06_MHz": -255, "VASP's_error_percent": {"HSE06": -12, "r²SCAN": -9, "PBEsol": -10}}, "VASP's_error_in_b_in_HSE06_percent": 0}}}, "about_the_shells": "No symmetry was imposed on the runs. The approximate point group has those of the crystal's operations that keep the nearby atoms within 0.07 Å (0.2 Å in a flexible network, if its bonds match), and the main spins and their couplings within 15%, in HSE06 or on a mesh if one was run. Spins and tensors are averaged over it, since the supercell and its k-point often have less symmetry than the defect. Where they split like nuclei by more than that, the group found is too low. A shell is the nuclei of one element that lie about as far from the defect's middle and whose principal values match within about 5% of the largest, by symmetry or by chance. Its values are their mean, and its place, neighbours and axis are those of one of them. Only the defect's own atoms, those with the most spin and the most strongly coupled are given, and none that lies nearly as close to the defect's image in the next cell. The values are for one frozen structure, whose spin can be gathered on fewer atoms than ESR finds. A real centre that hops or tunnels between like distortions shows their average, and one on another of the host's sites may differ.", "approximate_point_group": "C1", "shells": [{"nucleus": "⁶⁹Ga", "count": 1, "role": "the defect's own", "place_Å": "-0.22 1.23 1.56", "from_the_nearest_atom_with_the_most_spin_Å": 2.69, "neighbours": "4 O at 1.91 to 1.93 Å", "spin_on_each_atom": {"HSE06": -0.003, "DD-PBE0": -0.003, "r²SCAN": -0.004, "PBEsol": -0.002}, "spin_in_its_sphere_in_HSE06": {"s": -0.002, "p": -0.004}, "isotropic_a_MHz": {"HSE06": -32.8, "DD-PBE0": -31.5, "r²SCAN": -33.3, "PBEsol": -26.7}, "axial_b_MHz": {"HSE06": -0.52, "DD-PBE0": -0.5, "r²SCAN": -0.56, "PBEsol": -0.4}, "principal_values_in_HSE06_MHz": [-33.9, -32.5, -32.1], "axis_of_b_in_HSE06": "-0.49 0.26 0.83", "quadrupole_coupling_eQVzz/h_MHz": {"HSE06": 33.7, "DD-PBE0": 33.6, "r²SCAN": 33.1, "PBEsol": 32.4}, "η_in_HSE06": 0.4}, {"nucleus": "²⁷Al", "count": 1, "role": "the defect's own", "place_Å": "0.22 -1.23 -1.56", "from_the_nearest_atom_with_the_most_spin_Å": 1.94, "neighbours": "6 O at 1.88 to 2.04 Å", "spin_on_each_atom": {"HSE06": -0.008, "DD-PBE0": -0.008, "r²SCAN": -0.008, "PBEsol": -0.007}, "spin_in_its_sphere_in_HSE06": {"s": -0.003, "p": -0.004, "d": -0.001}, "isotropic_a_MHz": {"HSE06": -23.6, "DD-PBE0": -23.1, "r²SCAN": -22.4, "PBEsol": -21.2}, "axial_b_MHz": {"HSE06": 1.08, "DD-PBE0": 1.06, "r²SCAN": 0.89, "PBEsol": 0.83}, "principal_values_in_HSE06_MHz": [-24.8, -24.6, -21.5], "axis_of_b_in_HSE06": "-0.61 0.75 0.26", "quadrupole_coupling_eQVzz/h_MHz": {"HSE06": 3.88, "DD-PBE0": 3.84, "r²SCAN": 3.58, "PBEsol": 3.61}, "η_in_HSE06": 0.51}, {"nucleus": "¹⁷O", "count": 1, "role": "the one with the most spin in HSE06", "place_Å": "-0.79 0.28 -0.90", "neighbours": "1 Al at 1.94 Å and 1 Zr at 2.23 Å", "spin_on_each_atom": {"HSE06": 0.812, "DD-PBE0": 0.793, "r²SCAN": 0.755, "PBEsol": 0.649}, "spin_in_its_sphere_in_HSE06": {"s": 0.012, "p": 0.662}, "isotropic_a_MHz": {"HSE06": -47.0, "DD-PBE0": -43.0, "r²SCAN": -93.3, "PBEsol": -27.0}, "core's_part_of_a_in_HSE06_MHz": 105, "axial_b_MHz": {"HSE06": -123, "DD-PBE0": -120, "r²SCAN": -115, "PBEsol": -96.9}, "principal_values_in_HSE06_MHz": [-292, 76.1, 75.3], "axis_of_b_in_HSE06": "0.34 0.14 0.93", "quadrupole_coupling_eQVzz/h_MHz": {"HSE06": -13.9, "DD-PBE0": -13.5, "r²SCAN": -12.7, "PBEsol": -10.4}, "η_in_HSE06": 0.45}, {"nucleus": "¹⁷O", "count": 1, "place_Å": "-0.51 -0.38 -3.16", "from_the_nearest_atom_with_the_most_spin_Å": 2.38, "neighbours": "1 Al at 1.95 Å and 2 Zr at 2.04 to 2.05 Å", "spin_on_each_atom": {"HSE06": 0.108, "DD-PBE0": 0.115, "r²SCAN": 0.125, "PBEsol": 0.15}, "spin_in_its_sphere_in_HSE06": {"s": 0.004, "p": 0.095}, "isotropic_a_MHz": {"HSE06": -25.9, "DD-PBE0": -24.6, "r²SCAN": -30.3, "PBEsol": -18.1}, "core's_part_of_a_in_HSE06_MHz": 15.6, "axial_b_MHz": {"HSE06": -18.7, "DD-PBE0": -19.7, "r²SCAN": -21.1, "PBEsol": -23.7}, "principal_values_in_HSE06_MHz": [-63.3, -7.31, -6.98], "axis_of_b_in_HSE06": "-0.25 0.39 0.89", "quadrupole_coupling_eQVzz/h_MHz": {"HSE06": -1.04, "DD-PBE0": -1.17, "r²SCAN": -1.37, "PBEsol": -1.79}, "η_in_HSE06": 0.8}, {"nucleus": "¹⁷O", "count": 1, "place_Å": "1.24 0.39 0.66", "from_the_nearest_atom_with_the_most_spin_Å": 2.56, "neighbours": "1 Ga at 1.91 Å and 2 Zr at 2.13 to 2.19 Å", "spin_on_each_atom": {"HSE06": 0.07, "DD-PBE0": 0.076, "r²SCAN": 0.094, "PBEsol": 0.128}, "spin_in_its_sphere_in_HSE06": {"s": 0.003, "p": 0.063}, "isotropic_a_MHz": {"HSE06": -16.5, "DD-PBE0": -15.9, "r²SCAN": -21.1, "PBEsol": -13.5}, "core's_part_of_a_in_HSE06_MHz": 10.3, "axial_b_MHz": {"HSE06": -12.6, "DD-PBE0": -13.5, "r²SCAN": -16.1, "PBEsol": -20.3}, "principal_values_in_HSE06_MHz": [-41.6, -4.08, -3.68], "axis_of_b_in_HSE06": "0.83 0.12 0.54", "quadrupole_coupling_eQVzz/h_MHz": {"HSE06": -4.17, "DD-PBE0": -4.1, "r²SCAN": -3.89, "PBEsol": -3.44}, "η_in_HSE06": 0.54}, {"nucleus": "⁹¹Zr", "count": 1, "place_Å": "-2.59 1.60 -0.87", "from_the_nearest_atom_with_the_most_spin_Å": 2.23, "neighbours": "7 O at 2.03 to 2.29 Å", "spin_on_each_atom": {"HSE06": -0.008, "DD-PBE0": -0.008, "r²SCAN": -0.009, "PBEsol": -0.007}, "spin_in_its_sphere_in_HSE06": {"s": -0.002, "d": -0.007}, "isotropic_a_MHz": {"HSE06": 7.63, "DD-PBE0": 7.11, "r²SCAN": 7.28, "PBEsol": 5.62}, "axial_b_MHz": {"HSE06": -0.63, "DD-PBE0": -0.62, "r²SCAN": -0.61, "PBEsol": -0.58}, "principal_values_in_HSE06_MHz": [8.78, 7.73, 6.36], "quadrupole_coupling_eQVzz/h_MHz": {"HSE06": 36.4, "DD-PBE0": 36.0, "r²SCAN": 34.5, "PBEsol": 33.0}, "η_in_HSE06": 0.36}, {"nucleus": "⁹¹Zr", "count": 1, "place_Å": "-3.02 3.73 1.75", "from_the_nearest_atom_with_the_most_spin_Å": 4.89, "neighbours": "7 O at 2.05 to 2.35 Å", "spin_on_each_atom": {"HSE06": 0.001, "DD-PBE0": 0.001, "r²SCAN": 0.001, "PBEsol": 0.001}, "isotropic_a_MHz": {"HSE06": -2.35, "DD-PBE0": -2.45, "r²SCAN": -2.7, "PBEsol": -2.77}, "axial_b_MHz": {"HSE06": -0.4, "DD-PBE0": -0.41, "r²SCAN": -0.44, "PBEsol": -0.49}, "principal_values_in_HSE06_MHz": [-3.15, -1.97, -1.92], "axis_of_b_in_HSE06": "-0.68 0.68 0.27", "quadrupole_coupling_eQVzz/h_MHz": {"HSE06": -39.7, "DD-PBE0": -39.7, "r²SCAN": -39.1, "PBEsol": -39.1}, "η_in_HSE06": 0.76}, {"nucleus": "⁹¹Zr", "count": 1, "place_Å": "-2.23 -1.46 -3.50", "from_the_nearest_atom_with_the_most_spin_Å": 3.44, "neighbours": "7 O at 2.05 to 2.28 Å", "spin_on_each_atom": {"HSE06": -0.001, "DD-PBE0": -0.001, "r²SCAN": -0.001, "PBEsol": 0.0}, "spin_in_its_sphere_in_HSE06": {"d": -0.001}, "isotropic_a_MHz": {"HSE06": 2.17, "DD-PBE0": 2.22, "r²SCAN": 2.39, "PBEsol": 3.2}, "axial_b_MHz": {"HSE06": -0.26, "DD-PBE0": -0.27, "r²SCAN": -0.29, "PBEsol": -0.33}, "principal_values_in_HSE06_MHz": [2.58, 2.28, 1.65], "axis_of_b_in_HSE06": "-0.31 0.29 0.90", "quadrupole_coupling_eQVzz/h_MHz": {"HSE06": -26.0, "DD-PBE0": -25.9, "r²SCAN": -25.6, "PBEsol": -25.5}, "η_in_HSE06": 0.46}], "agreement_between_methods": {"about": "Each is against HSE06. The overlap is 1 − Σ|s − s′|/Σ(|s| + |s′|) over all atoms, and is 1 where their spins are the same. The counts and the mean are over the shells above that have a principal value of 5 MHz or more in HSE06, and the mean is of the changes' sizes, in the principal value whose axis lies nearest to that of HSE06's largest. DD-PBE0 has nearly HSE06's share of exact exchange in this host, so their agreement is little test.", "DD-PBE0": {"overlap_of_the_atoms'_spins": 0.98, "shells_with_the_same_sign_of_a": "6 of 6", "same_strongest_shell": true, "mean_change_in_the_largest_principal_value_percent": 3}, "r²SCAN": {"overlap_of_the_atoms'_spins": 0.94, "shells_with_the_same_sign_of_a": "6 of 6", "same_strongest_shell": true, "mean_change_in_the_largest_principal_value_percent": 11}, "PBEsol": {"overlap_of_the_atoms'_spins": 0.84, "shells_with_the_same_sign_of_a": "6 of 6", "same_strongest_shell": true, "mean_change_in_the_largest_principal_value_percent": 19}}, "host_crystal": {"space_group": "P2_1/c", "primitive_cell_Å": ["5.1534 0.0000 -0.0098", "0.0000 5.2249 0.0000", "-0.8617 0.0000 5.2606"], "supercell_matrix": [[-1, -2, -1], [1, -2, 1], [-2, 1, 1]], "nearest_image_Å": 12.5}, "run_times": ["a rough start in PBEsol or PBEsol+U, an HSE06 relaxation, and the couplings in HSE06 and then in the three other methods, in VASP (144 atoms): 12,067 s on 16 vCPUs (AMD EPYC)."]}